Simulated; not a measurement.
{"formula": "LaSiP3", "space_group": "P2_1/c", "property": "barrier to an ion's migration", "of": {"ion": "La", "charge": 3, "mechanism": "vacancy", "path": "the easiest that leads in all three directions"}, "method": {"name": "r²SCAN in a supercell, on paths from nudged elastic bands in the learned potential PET-MAD", "program": "The DFT code, with UPET 0.3.1 and ASE 3.30 for the paths", "known_error": ""}, "notes": ["The barrier is the least energy, above the lowest form of one isolated vacancy, at which the hops that were found join into one network in three directions. The energy to make the vacancy, its binding to other defects, and zero-point motion are left out.", "The supercell has 80 atoms and repeats every 11.4 Å, with the crystal's lattice held. The vacancy is made by removing La³⁺, against a uniform background charge, so no polaron goes with it. A real vacancy may take a lower charge than that.", "The potential's own figures and the size corrections come from structures that the learned potential PET-MAD relaxed and DFT didn't. The potential was trained on r²SCAN, and has no notion of charge.", "Each energy has its own size correction, for the strain between the defect and its periodic copies, which the potential finds in a cell of 320 atoms. By a sum over point charges, the charge's interaction with its copies makes the barrier too high by about 1.3 eV divided by the static permittivity, which wasn't calculated.", "The search follows a limited number of forms and hops, and can miss a lower path.", "Fixed settings of the search for hops, unless a run says otherwise: BFGS relaxes the defect's forms to 0.015 eV/Å or for 150 steps, whichever comes first. Each hop is first relaxed halfway along, in up to 5 of the roomiest ways past the atoms in between. Only hops that may bear on a barrier, and a few more, get a band, by one of those ways. Another way gets one only if its middle lies below that band's top, so a lower way can be missed. A band starts with 5 to 9 images between its ends, and has springs of 1 eV/Å² and the improved tangent. FIRE moves it to 0.3 eV/Å or for 25 steps, and then, with its top image climbing and looser limits for the others, to 0.04 eV/Å or for 80 steps. A band that passes a resting place is split there. A top image that hasn't settled is then moved on its own, by BFGS. A hop is given up if its ends relax to other places, if over 0.12 eV/Å is left on its top image, or if an atom jumps over 2.2 Å between images. In a larger cell BFGS relaxes each form and saddle to 0.01 eV/Å or for 110 steps, with a saddle kept from moving along its unstable mode, or along its band if none is found. It counts as lost there if its fastest atom's distance to one of its 4 nearest neighbours changes by over 0.3 Å. Any band still running 120 minutes into the search is stopped, and so is any relaxation at 180 minutes.", "Fixed settings of the denser bands in PET-MAD: up to 12 hops that still have no saddle, and may decide the easiest path or the barrier that was asked for, get such bands from two starts, and keep the lower. Those have 7 to 35 images between their ends, whatever number the run has set, and springs of 5 eV/Å². FIRE moves them whole for up to 250 steps, and only then do their top images climb, by BFGS. They are given up 220 minutes into the search, and in this potential the search's other two limits on time are 180 minutes longer than usual.", "Fixed settings of DFT's correction of a hop: it takes up to 10 quasi-Newton steps, which start from the potential's force constants and move no atom over 0.2 Å. They end once the next is predicted to change the energy by under 0.02 eV, or 0.06 after the last that is allowed, and that change is added. A saddle whose first forces reach 0.15 eV/Å (rms) is also tested by a step off it, if any step is left."], "caution": "Some of these results are doubtful; see the notes after them.", "values": {"barrier_in_all_three_directions_eV": 3.73, "hops_calculated_in_DFT": [{"between": "two La sites", "length_Å": 5.09, "saddle_above_the_lowest_form_eV": 3.73}], "neighbours_of_the_moving_ion": {"at_the_limiting_saddle": "6 P at 2.70 to 3.08 Å and 2 Si at 2.94 to 3.26 Å", "nearest_other_atom_there": "P at 3.60 Å", "nearest_P_when_it_is_on_its_lattice_site": "8 at 3.01 to 3.34 Å"}, "size_correction_in_the_barrier_eV": -0.18, "by_the_learned_potential_alone": {"barrier_in_all_three_directions_eV": 3.99, "energies_along_the_limiting_hop_without_size_correction_eV": [0.0, 0.61, 2.43, 3.78, 4.17, 3.76, 2.9, 2.17, 1.13, 0.2, 0.0], "limiting_hop_bows_by_Å": 0.8}}, "structure": {"cell": {"a": 4.359, "b": 12.88, "c": 7.904, "beta": 93.62}, "sites": [["La", "4e", 0.1724, 0.1876, 0.0402], ["Si", "4e", 0.4724, 0.5542, 0.82], ["P", "4e", 0.1601, 0.058, 0.4555], ["P", "4e", 0.3213, 0.7099, 0.7429], ["P", "4e", 0.3321, 0.526, 0.3986]], "relaxed_in": "r²SCAN", "starting_structure": "a calculated one from the Open Quantum Materials Database"}, "ground_state": {"method": "r²SCAN", "program": "dft", "energy_above_hull_meV_per_atom": 5, "magnetic_order": "none"}, "notes_on_the_results": {"notes": ["The path also needs 2 other kinds of hop, with lower saddles, which this calculation left to the potential.", "On the potential's vacancy and saddle, r²SCAN found forces of 0.14 eV/Å (rms). Relaxing them in r²SCAN moved atoms by up to 0.20 Å. That took 1 step for the vacancy and 1 step for the saddle.", "Of 6 candidate hops, the potential has a finished band for 4. The search dropped 2 of the 6 beforehand, for lying over about 5 eV halfway or for sliding to another resting place. With no correction for the cell's size, it has the limiting hop's top at 4.17 eV. The lowest hops that this calculation left to the potential are one of 4.27 Å in the bc plane, with its top at 1.70 eV; one of 4.36 Å along a, at 2.74 eV; one of 5.92 Å, at 4.82 eV.", "The easiest path, which crosses the crystal along c, takes 1.55 eV, by a calculation that rests partly on structures which only the potential relaxed.", "The potential's own barrier is rough, as any over 3 eV is, since a potential learns few cells that are so squeezed.", "In the supercell the potential has 1.70 eV for the saddle that limits its own easiest path, and on the same structures, with no atom moved, a second potential, PET-OMat, has 1.62 eV.", "The remaining notes are on the crystal's structure and ground state.", "The crystal lies 5 meV per atom above another structure of this formula, one from the Materials Project in space group Pna2_1.", "At its size, the gap in r²SCAN is typically 20 to 40% too narrow, by our tests, and can be under half the real one."]}, "run_times": {"this_property": ["The learned potential PET-MAD, relaxations and nudged elastic bands for a vacancy's hops, then single points of the smaller cell in PET-OMat (79 atoms, at least 4 paths, minima and saddles relaxed again with 319 atoms): 5.8 min on 16 vCPUs (AMD EPYC).", "The learned potential PET-MAD, finite-difference Hessian to precondition DFT's steps, 2 runs (79 atoms): 43 to 52 s each on 4 vCPUs.", "r²SCAN single point, 4 runs (79 atoms, 4 k-points, charged cell): 16 to 21 s each on 16 vCPUs, summing to 73 s.", "Together these used 2.0 vCPU-hours."]}}